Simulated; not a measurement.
{"formula": "La3Fe2Cr2CmO12", "space_group": "Pmm2", "property": "magnetic ground state among collinear orders", "method": {"name": "r²SCAN+U (U = 2.5 eV on Fe and 1 eV on Cr)", "program": "dft", "known_error": "On oxides and halides with a U in our tests, it told rightly whether a magnet has a net moment or is an antiferromagnet in 158 of 184, missed measured ordered moments by 0.3 μB on average, and gave an order to 10 of 11 that really have none."}, "notes": ["The moments are spins alone, and a site's is that within a sphere whose radius is about 0.4 of its atom's shortest bond.", "A label such as O7 counts that element's sites, in the structure's order.", "The values with spin–orbit coupling rest on a further run, with no atom moved and the spins started along c. All the others leave it out.", "Nearly all the compounds of Cm from which the hull is built are copies of like elements' compounds, so a missing competing phase is likelier than usual.", "In our tests on oxides, the gap in r²SCAN with a U missed measured ones by 0.5 eV on average, and was about as often too wide as too narrow."], "caution": "Some of these results are doubtful; see the notes after them.", "structure": {"cell": {"a": 3.948, "b": 7.744, "c": 7.743}, "sites": [["La", "1a", 0, 0, 0], ["La", "1a", 0, 0, 0.4967], ["La", "1b", 0, 0.5, 0.0056], ["Fe", "2h", 0.5, 0.2516, 0.7479], ["Cr", "2h", 0.5, 0.2512, 0.2532], ["Cm", "1b", 0, 0.5, 0.5004], ["O", "1c", 0.5, 0, 0.1995], ["O", "1c", 0.5, 0, 0.8017], ["O", "1d", 0.5, 0.5, 0.3074], ["O", "1d", 0.5, 0.5, 0.6919], ["O", "2g", 0, 0.2542, 0.7482], ["O", "2g", 0, 0.2543, 0.2551], ["O", "2h", 0.5, 0.3011, 0.0035], ["O", "2h", 0.5, 0.1956, 0.4981]], "relaxed_in": "r²SCAN+U (U = 2.5 eV on Fe and 1 eV on Cr)", "starting_structure": "a guess, made by putting other elements into another crystal's structure, with its cell estimated from like compounds, by learned potentials and a fit to DFT's volumes"}, "values": {"magnetic_order": "antiferromagnetic", "kind_of_order_is_decided_in_this_method": true, "net_moment_μB_per_formula_unit": 0.0, "site_moments_μB": {"Fe": [3.91, -3.91], "Cr": [2.34, -2.34], "Cm": [6.53, -6.53], "O7": [0.09, -0.09], "O8": [0.07, -0.07]}, "with_spin_orbit": {"sizes_of_spin_moments_μB": {"Fe": 3.9, "Cr": 2.34, "Cm": 6.35}}, "without_it_on_the_same_k_points": {"sizes_of_spin_moments_μB": {"Fe": 3.91, "Cr": 2.34, "Cm": 6.53}}, "list_of_orders": [{"order": "the ground state's order (spins opposed in half of the Cm–Cr pairs at 3.37 Å, all of the Cr–Fe pairs at 3.85 Å, all of the Fe–Fe pairs at 3.85 Å, all of the Cr–Cr pairs at 3.86 Å, all at 3.89 Å and none of the Cr–Fe pairs at 3.91 Å)", "energy_meV_per_magnetic_atom": -111}, {"order": "spins opposed in half of the Cm–Cr pairs at 3.37 Å, all of the Cr–Fe pairs at 3.85 Å, all of the Fe–Fe pairs at 3.85 Å, all of the Cr–Cr pairs at 3.86 Å, all at 3.89 Å and all of the Cr–Fe pairs at 3.91 Å", "energy_meV_per_magnetic_atom": -111}, {"order": "spins opposed in half of the Cm–Cr pairs at 3.37 Å, none of the Cr–Fe pairs at 3.85 Å, all of the Fe–Fe pairs at 3.85 Å, all of the Cr–Cr pairs at 3.86 Å, all at 3.89 Å and all of the Cr–Fe pairs at 3.91 Å", "energy_meV_per_magnetic_atom": -110}, {"order": "Cr opposed to Fe and Cm (spins opposed in all of the Cm–Cr pairs at 3.37 Å, all of the Cr–Fe pairs at 3.85 Å, none of the Fe–Fe pairs at 3.85 Å, none of the Cr–Cr pairs at 3.86 Å, none at 3.89 Å and all of the Cr–Fe pairs at 3.91 Å)", "energy_meV_per_magnetic_atom": -16.0}, {"order": "Cr and Cm opposed to Fe (spins opposed in none of the Cm–Cr pairs at 3.37 Å, all of the Cr–Fe pairs at 3.85 Å, none of the Fe–Fe pairs at 3.85 Å, none of the Cr–Cr pairs at 3.86 Å, none at 3.89 Å and all of the Cr–Fe pairs at 3.91 Å)", "energy_meV_per_magnetic_atom": -15.3}, {"order": "Cm opposed to Fe and Cr (spins opposed in all of the Cm–Cr pairs at 3.37 Å, none of the Cr–Fe pairs at 3.85 Å, none of the Fe–Fe pairs at 3.85 Å, none of the Cr–Cr pairs at 3.86 Å, none at 3.89 Å and none of the Cr–Fe pairs at 3.91 Å)", "energy_meV_per_magnetic_atom": -10.3}, {"order": "parallel spins", "energy_meV_per_magnetic_atom": 0}]}, "ground_state": {"method": "r²SCAN+U", "program": "dft", "energy_above_hull_meV_per_atom": 46}, "notes_on_the_results": {"notes": ["By their coarse meshes of k-points, the list's energies can be several meV off.", "The crystal's relaxation moved far from the starting structure.", "Spins are opposed in half of the Cm–Fe pairs at 3.36 Å and in half of the Cm–Cr pairs at 3.36 Å. The pairs that O bridges at over 140° are Cr–O–Fe at 3.83 Å (155°) and 3.91 Å (158°), half opposed; Fe–O–Fe at 3.85 to 3.95 Å (155 to 179°), all opposed; and Cr–O–Cr at 3.85 to 3.95 Å (155 to 178°), all opposed.", "This is the lowest state found from 38 collinear starts. The list's distances and energies, per Fe or Cr or Cm atom, are from rougher runs with fewer k-points, on the structure relaxed from parallel spins. With the two compared states relaxed and with the full k-points, this state lies 113 meV per Fe or Cr or Cm atom below parallel spins. The list leaves out further states, from −107 up."]}}